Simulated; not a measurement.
{"formula": "Y4NiIn3", "space_group": "P4/mmm", "property": "relaxed structure and formation energy", "method": {"name": "r²SCAN", "program": "dft", "known_error": "On alloys and other crystals with few anions or none in our tests, it missed measured formation enthalpies by 0.05 eV per atom and volumes by 1.5% on average. Its competing phases and elements may have used any of our builds. Put on one zero, their energies agreed within 0.13 meV per atom in nine of ten, but about one magnetic run in fifty ended in another state."}, "notes": ["A learned potential took the relaxation's first steps, and DFT finished it. No distortion of lower symmetry was looked for, except any that an order of spins or orbitals brings, so the crystal may be unstable against one.", "The hull is built from a list of measured and predicted phases of these elements, in the same method. Most of those were relaxed by a learned potential and then loosely by DFT, which in a few left the potential's cell as it was.", "In our tests the cohesive energies of 22 transition metals missed by 0.4 eV per atom on average, and a compound carries its elements' errors in proportion.", "The states at the Fermi level are averaged over about 0.1 eV.", "A label such as Y1 counts that element's sites, in the structure's order.", "The formation energy is relative to hcp Y (ferromagnetic in r²SCAN, unlike the real metal; the moments lower that metal by about 40 meV per Y atom), ferromagnetic fcc Ni and tetragonal In.", "Our list of phases has no other structure of this formula, so none was compared."], "caution": "Some of these results are doubtful; see the notes after them.", "values": {"formation_energy_eV_per_atom": -0.541, "energy_above_hull_meV_per_atom": 62, "cohesive_energy_eV_per_atom": 4.08, "band_gap_eV": 0.0, "states_at_fermi_level_per_eV_per_atom": 0.54, "unenhanced_sommerfeld_coefficient_mJ_per_K2_per_mol_of_atoms": 1.27, "density_g_per_cm3": 6.4, "volume_Å3_per_atom": 24.61, "magnetic_order": "antiferromagnetic", "kind_of_order_is_decided_in_this_method": false, "net_moment_μB_per_formula_unit": 0.0, "dimensions_of_bonding": 3, "is_polar": false, "nearest_neighbours_Å": {"Y–Ni": 2.94, "Y–In": 3.27}, "neighbours": {"Y1": "4 Ni at 2.94 Å, 5 Y (1 at 3.24 and 4 at 3.46 Å) and 4 In at 3.31 Å", "Y2": "8 In (4 at 3.27 and 4 at 3.29 Å) and 4 Y at 3.46 Å [cuboctahedron]", "Ni": "8 Y at 2.94 Å [cube]", "In1": "8 Y at 3.29 Å and 4 In at 3.46 Å [cuboctahedron]", "In2": "8 Y (4 at 3.27 and 4 at 3.31 Å) and 4 In at 3.46 Å"}, "shortest_distances_of_other_pairs_Å": {"Ni–Ni": 3.46, "Ni–In": 3.84}, "lowest_mixture_of_other_formulas": [{"formula": "Y11Ni4In9", "space_group": "Cmmm", "share_of_atoms": 0.643, "formation_energy_eV_per_atom": -0.612, "structure_is_from": "the Materials Project"}, {"formula": "Y3In2", "space_group": "I4/mcm", "share_of_atoms": 0.312, "formation_energy_eV_per_atom": -0.592, "structure_is_by_analogy": true}, {"formula": "Y2Ni2In", "space_group": "Cmmm", "share_of_atoms": 0.045, "formation_energy_eV_per_atom": -0.537, "structure_is_from": "the Materials Project"}], "energy_above_that_mixture_meV_per_atom": 62}, "structure": {"cell": {"a": 3.464, "c": 16.413}, "sites": [["Y", "2g", 0, 0, 0.0988], ["Y", "2g", 0, 0, 0.3663], ["Ni", "1c", 0.5, 0.5, 0], ["In", "1d", 0.5, 0.5, 0.5], ["In", "2h", 0.5, 0.5, 0.2342]], "relaxed_in": "r²SCAN", "before_relaxation": {"source": "a calculated one from the Alexandria database", "space_group": "P4/mmm", "cell": {"a": 3.521, "c": 16.09}, "sites": [["Y", "2g", 0, 0, 0.1011], ["Y", "2g", 0, 0, 0.3671], ["Ni", "1c", 0.5, 0.5, 0], ["In", "1d", 0.5, 0.5, 0.5], ["In", "2h", 0.5, 0.5, 0.2353]]}}, "notes_on_the_results": {"notes": ["The magnetic order is undecided, since the lowest states are too close to rank with confidence. DFT often gives a metal weak moments that the real one lacks, so this one's may not be real."]}, "run_times": {"relaxation_and_ground_state": ["The learned potential PET-OMat, first guess at the structure, which DFT may not use (8 atoms): 10 s on 4 vCPUs (Intel Xeon).", "r²SCAN single point, 14 runs: from 12 s (8 atoms, 196 k-points, light settings) to 73 s (16 atoms, 100 k-points, spin-polarised, light settings) on 4 vCPUs (AMD EPYC), summing to 8.0 min.", "r²SCAN single point, 5 runs (16 atoms, spin-polarised): from 15 s to 23 s (both of those: 128 k-points, light settings) on 16 vCPUs (AMD EPYC), summing to 93 s.", "r²SCAN relaxation (8 atoms, 256 k-points, spin-polarised, 5 steps): 13 s on 16 vCPUs (AMD EPYC).", "r²SCAN single point with band energies (16 atoms, 242 k-points, bands at 94 k-points, spin-polarised): 37 s on 16 vCPUs (AMD EPYC).", "Together these used 71 vCPU-minutes."]}}